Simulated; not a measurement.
{"formula": "MnCu5Ga2", "space_group": "P4/mmm", "property": "electric field gradients and quadrupole couplings", "method": {"name": "r²SCAN", "program": "dft", "known_error": "In our tests on 74 crystals, none a known magnet or with a U, 83 quadrupole couplings lay typically 10% from the measured ones, but small ones can be far off, and in four salts with nearly degenerate d orbitals Fe's Mössbauer splittings were mostly 1.6 to 3 times too large."}, "notes": ["The gradients are for atoms at rest. Vzz is the tensor's principal value of largest size. A coupling is the size of eQVzz/h, for the isotope's tabulated quadrupole moment Q (Stone, IAEA, INDC(NDS)-0833, 2021). A site's number counts its element's sites in the structure's order.", "The gradients are those of the magnetic state, whose order, uneven filling of the orbitals or slight distortion can give a site a gradient or an asymmetry that the structure's symmetry forbids. Where it makes a site's atoms differ, the largest is given. An NQR line leaves out the hyperfine field of that order, which would split it.", "The remaining notes are on the crystal's structure and ground state.", "r²SCAN can give a metal moments that are too large, or that the real one lacks, and can choose the wrong order."], "caution": "Some of these results are doubtful; see the notes after them.", "structure": {"cell": {"a": 4.171, "c": 5.781}, "sites": [["Mn", "1a", 0, 0, 0], ["Cu", "1d", 0.5, 0.5, 0.5], ["Cu", "4i", 0, 0.5, 0.2575], ["Ga", "1b", 0, 0, 0.5], ["Ga", "1c", 0.5, 0.5, 0]], "relaxed_in": "r²SCAN", "starting_structure": "a calculated one from the Open Quantum Materials Database"}, "values": {"sites": {"Mn": {"Vzz_1e21_V_per_m2": -0.5, "asymmetry": 0.0, "isotope": "55Mn", "quadrupole_coupling_size_MHz": 3.97, "highest_NQR_line_MHz": 1.19}, "Cu1": {"Vzz_1e21_V_per_m2": 0.72, "asymmetry": 0.0, "Vzz_axis": "along c", "isotope": "63Cu", "quadrupole_coupling_size_MHz": 3.85, "highest_NQR_line_MHz": 1.93}, "Cu2": {"Vzz_1e21_V_per_m2": 0.51, "asymmetry": 0.63, "Vzz_axis": "at right angles to c", "isotope": "63Cu", "quadrupole_coupling_size_MHz": 2.7, "highest_NQR_line_MHz": 1.44}, "Ga1": {"Vzz_1e21_V_per_m2": -2.55, "asymmetry": 0.0, "isotope": "69Ga", "quadrupole_coupling_size_MHz": 10.5, "highest_NQR_line_MHz": 5.27}, "Ga2": {"Vzz_1e21_V_per_m2": 1.93, "asymmetry": 0.0, "isotope": "69Ga", "quadrupole_coupling_size_MHz": 7.96, "highest_NQR_line_MHz": 3.98}}}, "ground_state": {"method": "r²SCAN", "program": "dft", "energy_above_hull_meV_per_atom": 34, "magnetic_order": "antiferromagnetic"}, "notes_on_the_results": {"notes": ["At Cu2, a coarser mesh of k-points changes the gradient by 9%.", "By Löwdin's projections, Cu1's d orbitals hold 9.78 electrons, and dxy + dx²−y² − (dxz + dyz)/2 − dz² is 0.00, with z along the axis of Vzz; Cu2's d orbitals hold 9.74 electrons, and dxy + dx²−y² − (dxz + dyz)/2 − dz² is +0.01, with z along the axis of Vzz. These counts move charge from anions to cations, so they compare only between sites with like neighbours, and to about 0.03 electron. A positive imbalance makes Vzz more positive, but uneven p orbitals, which aren't counted, often outweigh it.", "At Mn, Ga1 and Ga2, a coarser mesh of k-points may change the gradient by up to a quarter, or by 0.04 × 10²¹ V/m² where it is small.", "The remaining notes are on the crystal's structure and ground state.", "Against the structure on which the magnetic orders were first compared, the lowest one's relaxation strains the crystal by up to 2.2%."]}, "run_times": {"this_property": ["r²SCAN single point with electric field gradients, 2 runs (16 atoms, spin-polarised): 23 s (432 k-points) and 34 s (968 k-points) on 16 vCPUs (AMD EPYC).", "r²SCAN single point (16 atoms, 432 k-points, spin-polarised): 32 s on 16 vCPUs (AMD EPYC).", "Together these used 24 vCPU-minutes."]}}